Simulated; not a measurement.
{"formula": "Pd2Pt5Sb", "space_group": "Pbam", "property": "optical response and colour of a metal", "method": {"name": "r²SCAN", "program": "dft", "known_error": "In our tests on 21 metals, its reflectance near 633 nm missed the measured one by 4 percentage points in the median, but by 19 to 28 in copper, TiN and AuAl₂, and in an earlier test by 38 in VN."}, "notes": ["The spectrum is that of independent particles, without local fields or spin–orbit coupling. The free electrons' damping isn't calculated, but taken as 0.1 eV. The transitions between bands are smeared by 0.1 eV, and their lifetimes, which would smooth peaks and dips, are left out.", "A reflectance is a flat surface's at normal incidence, and the colour is that of its mirror reflection in daylight. They and ε are means over polarisations. The film is free-standing and has that mean ε, and the sunlight is AM1.5G. The sphere is far smaller than the wavelength, and a value for a range is a mean over photon energy.", "The lowest plasmon is taken as the first energy at which ε₁ rises through zero with an ε₂ under 2, or under 5 if that zero is sharp. The strongest peak of energy loss can lie far higher. Over 8 eV ε₁ often grazes zero, so the plasmon can be many eV wide, and another zero could have counted. Its energy hasn't been tested against measurement."], "structure": {"cell": {"a": 5.617, "b": 11.204, "c": 4.004}, "sites": [["Pd", "4g", 0.2382, 0.3775, 0], ["Pt", "2b", 0, 0, 0.5], ["Pt", "4g", 0.2359, 0.1281, 0], ["Pt", "4h", 0.0127, 0.7481, 0.5], ["Sb", "2d", 0, 0.5, 0.5]], "relaxed_in": "r²SCAN", "starting_structure": "a calculated one from the Alexandria database"}, "values": {"unscreened_plasma_energy_of_free_electrons_eV": 3.72, "least_unscreened_plasma_energy_over_polarisations_eV": 3.34, "polarisation_of_plasmon_and_onset": "along a", "lowest_plasmon_eV": 23.67, "interband_onset_eV": null, "reflectance_percent": {"450 nm": 59, "550 nm": 63, "633 nm": 66, "650 nm": 66}, "permittivity_at_633_nm": {"ε1": -10, "ε2": 23}, "interband_ε2": {"0.5 eV": 127, "0.75 eV": 88, "1 eV": 56, "1.25 eV": 40, "1.5 eV": 34, "2 eV": 23, "3 eV": 13, "5 eV": 6.4}, "plasmonic_quality_−ε1/ε2_at_633_nm": 0.44, "colour_CIELAB": {"L*": 83, "a*": 1, "b*": 3, "C*": 3}, "sunlight_absorbed_by_an_opaque_piece_percent": 32, "daylight_through_a_10_nm_film_percent": 20, "width_of_hyperbolic_range_eV": 0.0, "absorption_of_a_small_sphere_in_water_um2_per_um3": {"400 to 700 nm": 15, "700 to 1350 nm": 3.5}, "mean_interband_ε2_from_800_to_2500_nm": 65}, "ground_state": {"method": "r²SCAN", "program": "dft", "energy_above_hull_meV_per_atom": 39, "magnetic_order": "none"}, "notes_on_the_results": {"notes": ["The free electrons' plasma energy is 3.72 eV (4.2 along a, 3.6 along b and 3.3 along c). The plasmon is given for light polarised along a, where the crystal conducts best. That polarisation's ε₁ first rises through zero at 6.01 eV, but with an ε₂ of 5.9 that is too damped to count as a plasmon. The lowest zero that is sharp, or has little loss, is the plasmon at 23.67 eV.", "For light polarised along a, the ε₂ of the transitions between bands is already over 1 at 0.3 eV, the lowest energy that is looked at, so no onset is given. A clear window, in which it stays under 1 just above the plasmon, is looked for only where the plasmon lies under 5 eV.", "At 633 nm, depending on the polarisation, it reflects 63% along a, 67% along b and 67% along c, a contrast of 5 points by the unrounded values.", "The absorption of a small sphere of it in water has no strong, clear peak between 0.5 and 5 eV, but rises to 72 μm² per μm³ by 5 eV. The sphere's plasmon needs ε₁ near −3.5 and a small ε₂.", "From 5.20 eV to 6.00 eV, ε₁ is negative for one polarisation and positive for another, and that is the widest of several such stretches. But to count as hyperbolic it has to be larger in size than ε₂ in both, and no such range is 0.05 eV wide. Within that stretch it comes nearest at 5.75 eV, where ε is −0.21 + 6.1i along a, −0.28 + 5.4i along b and 0.32 + 5.9i along c."]}, "run_times": {"this_property": ["r²SCAN single point with independent-particle optics (16 atoms, 240 k-points, 120-point k-mesh for the optics, 290 bands, k·p interpolation between the k-points): 11 min on 4 vCPUs (Intel Xeon)."]}}